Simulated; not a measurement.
{"fragment": "AlH(CH3)", "formula": "AlCH4", "covered_by": "Br*, 10 in the cell, or 8.6 a nm²", "face": "Al₃Sc(111)", "about": "Part of a network of reactions for the thermal atomic layer deposition of Al3Sc on itself. The slab was cut from the crystal at rev-vdW-DF2's lattice (a = 4.094 Å), and is 7.3 Å thick, with its lowest 50% of atoms held and Al and Sc outermost. In rev-vdW-DF2 it had the lowest surface energy of 9 endings of 5 low-index faces that aren't polar, each in its smallest cell, at chemical potentials midway between those of the film's equilibria with its two neighbouring solids. In rev-vdW-DF2's tests of this slab with Cl, CO and an adatom, a finer k-mesh than the energies' moved an energy of adsorption by up to 0.03 eV (2.3%), a wider cell (where the site was the same) by 0.04 eV (2.8%), and more held layers by 0.11 eV (7.6%), where the percentages are of those energies' mean size.", "method": "Plane-wave PAW DFT in our DFT code. rev-vdW-DF2 made the structures and vibrations, from starts that learned potentials proposed, and r²SCAN+rVV10, optB88-vdW and RPBE are single points on those structures. optB88-vdW is close kin to rev-vdW-DF2, so their agreement shows little. RPBE has no dispersion, so it binds large fragments too weakly, to the slab and to each other. A star marks what is adsorbed. Energies are electronic, with no zero-point energy unless they say so. PET-MAD ran with D3 dispersion. The slab is Al48Sc16, with its lowest 32 atoms held, in a cell of 1.16 nm² by 25 Å, with a dipole correction. Its k-mesh is 2×2 shifted for structures and 3×3 shifted for energies, which are extrapolated from a Gaussian smearing of 0.2 eV. Each energy had a search for lower electronic states. rev-vdW-DF2's also tested for a magnet, and the other methods have spin only where it found one. In a bond or a structure the slab's atoms are marked (s) and the layer's (l), and z is from the slab's highest atom under the layer alone. Atoms count as bonded within 1.22 times the sum of their covalent radii plus 0.1 Å, and hollows of different stacking aren't told apart. Wavenumbers are with the slab held still, so by the reduced mass the stretch of a bond to one of its atoms is too low, by up to about half where that atom is much the lighter. The layer is held still too, so the stretch of a heavy atom's bond to one of its light atoms can be several times too low. The layer's copies are spectators, and whatever the equation names is added to them. Every structure has that same count, which stay whole on the slab but are arranged anew, and its energy is taken against the layer alone, as its own search arranged it, which needn't be the lowest way. What is added can squeeze the spectators into the rest of a small cell, which can cost more than on a wide face at this coverage. Only a metal atom that is added, bare or in a complex, may bond to spectators, and not if one of its ligands is their like. Any other bond to one counts as another species, and so as another step. Whether such a layer would form, or last at a process's temperature, isn't tested here.", "the_layer_alone_in_rev-vdW-DF2": {"copies_by_their_bonds": {"Br to 1 Al and 1 Sc": 10}}, "known_errors": ["Against 9 binding energies of H, O and small molecules on Ru, Rh and Ir, derived from measurements, the mean absolute error was 0.33 eV (29% of the mean size) in rev-vdW-DF2, 0.49 (43%) in r²SCAN+rVV10, 0.33 (29%) in optB88-vdW and 0.29 (25%) in RPBE. In rev-vdW-DF2, all of them were too strong. RPBE's error is mostly that of NH₃ and two alkanes, which it binds too weakly or not at all. In rev-vdW-DF2, 7 differences between them of over 0.2 eV (0.61 on average) were 25% off, and 100% had the right sign. So rev-vdW-DF2 missed our pass mark (0.2 eV and 25%, with differences under 50% off and 85% right in sign). Trends between faces are barely tested. No measured case had a halogen, a precursor or a large ligand, or was on Mo or a compound.", "In all 26 whole reactions that were checked against tabulated enthalpies (of metal halides, carbonyls and RuO₄), all four methods put the way from the gaseous precursor to the film too far uphill, by a mean 1.6 to 1.9 eV a molecule (47% to 57% of the mean size). Their spread doesn't show this error, and how it's shared among the steps is unknown.", "That check is of clean faces. Among spectators only two values were checked, water's binding among O on Ru and CO's barrier to burning among O on Rh (with 0.44 of a layer, against the measured 0.5), and the mean absolute error was 0.18 eV (20% of the mean size) in rev-vdW-DF2, 0.33 (37%) in r²SCAN+rVV10, 0.18 (21%) in optB88-vdW and 0.27 (30%) in RPBE. These are too few for a pass.", "A lower arrangement may exist. A fragment that is no step's reactant has seldom had such a start.", "Of 161 random states and tops on covered faces, a search twice as long from another seed found one lower by over 0.1 eV for 29 (18%), by 1.12 eV at most, and only a higher one for 25. It found one for 1 of the 2 that had none.", "In 14 random cases with no spin in the narrower cells, VASP's r²SCAN+rVV10 gave the saddles' heights over their two ends within 0.008 eV of this program's on average (1.0% of their mean size), and 0.04 eV at worst."], "search": "The learned potential PET-MAD relaxed 64 starts, and then 48 changes to the lowest. Some were set aside, as a spectator rose out of contact with the slab (35 starts); it broke up (1 start). Another learned potential relaxed the lowest again. DFT relaxed 5 of the proposed structures.", "reaction": "Al(solid) + CH4(g) → AlH(CH3)*", "its_energy_eV": {"covered": {"rev-vdW-DF2": 0.46, "r²SCAN+rVV10": 0.5, "optB88-vdW": 0.34, "RPBE": 1.21, "range": "0.87 eV, 139% of their mean size (0.16 eV without RPBE)", "signs": "agree"}, "clean": {"rev-vdW-DF2": -0.32, "r²SCAN+rVV10": -0.3, "optB88-vdW": -0.45, "RPBE": 0.06}}, "rise_from_the_clean_face_eV": {"rev-vdW-DF2": 0.78, "r²SCAN+rVV10": 0.8, "optB88-vdW": 0.79, "RPBE": 1.15, "range": "0.37 eV, 42% of their mean size (0.02 eV without RPBE)", "signs": "agree"}, "in_rev-vdW-DF2": {"bonded": "Al to 2 Al and 1 Sc; H to 1 Sc; Al to a spectator's Br", "bonded_on_the_clean_face": "Al to 2 Al and 1 Sc; H to 1 Sc", "bonds_to_the_slab_Å": {"Al1–Al(s)": [2.83, 3.05], "Al1–Sc(s)": [2.86], "H6–Sc(s)": [1.96]}, "own_bonds_Å": {"Al1–C2": 1.96, "C2–H3": 1.1, "C2–H4": 1.1, "C2–H5": 1.1, "Al1–H6": 1.75}, "bader_charge_e": 0.34, "bader_charges_e": {"Al1": 1.74, "C2": -0.71, "H3": 0.02, "H4": 0.01, "H5": 0.01, "H6": -0.72}, "work_function_eV": {"the_layer_alone": 4.9, "with_it": 4.78}, "wavenumbers_cm-1": "89 108 149 154 183 246 575 626 657 676 1034 1165 1297 1391 1397 2935 3008 3043", "to_the_nearest_spectators_Å": ["Al1–Br(l) 2.42", "H3–Br(l) 2.93", "Al1–Br(l) 3.21"], "structure_Å": "Al1 0.00 0.00 2.17; C2 -0.61 -0.59 3.94; H3 -1.53 -1.18 3.90; H4 -0.79 0.30 4.57; H5 0.18 -1.19 4.41; H6 -0.34 1.53 1.39; Sc(s) -1.27 0.92 -0.22; Al(s) 1.64 0.87 -0.25; Al(s) 0.10 -1.48 -0.23; Br(l) 2.23 0.88 2.54; Br(l) -3.29 -2.46 1.95; Br(l) -3.07 0.91 1.90"}, "doubts": ["Some of these results are doubtful; see the notes after them."], "notes_on_the_results": {"doubts": ["In rev-vdW-DF2 2 of 5 starts of AlH(CH3)* didn't stay as they were. The lowest of those bonded to a spectator, or changed or pushed off one, 0.44 eV below the given state, which may be short-lived.", "In rev-vdW-DF2 1 of 5 starts of AlH(CH3)* on the clean face didn't stay as they were. The lowest of those became Al(CH3)* + H*, 0.14 eV above the given state, which may be short-lived."]}, "run_times": ["a search for a fragment's layers with the learned potential PET-MAD (80 atoms): 1,519 s on 16 vCPUs (AMD EPYC).", "anneals by molecular dynamics, and relaxations with a learned potential, and not DFT (74 atoms): 79 s on one shared H100.", "relaxations with a learned potential, and not DFT, 2 runs (74 to 80 atoms): 1 to 2 s each on one shared H100.", "rev-vdW-DF2 relaxation of a slab in our DFT code, 9 runs (74 to 80 atoms): 36 to 261 s each on 16 vCPUs (AMD EPYC, Intel Xeon).", "rev-vdW-DF2 single point on a slab in our DFT code, with a search for lower electronic states, 4 runs (74 to 80 atoms): 49 to 533 s each on 16 vCPUs (AMD EPYC, Intel Xeon).", "a search for a fragment's poses with the learned potential PET-MAD (70 atoms): 200 s on 16 vCPUs (AMD EPYC).", "a search for a fragment's poses among spectators with the learned potential PET-MAD (80 atoms): 497 s on 16 vCPUs (Intel Xeon).", "r²SCAN+rVV10 single point on a slab in our DFT code, with a search for lower electronic states, 2 runs (74 to 80 atoms): 128 to 253 s each on 16 vCPUs (Intel Xeon).", "optB88-vdW single point on a slab in our DFT code, with a search for lower electronic states, 2 runs (74 to 80 atoms): 22 to 41 s each on 16 vCPUs (AMD EPYC, Intel Xeon).", "RPBE single point on a slab in our DFT code, with a search for lower electronic states, 2 runs (74 to 80 atoms): 16 to 28 s each on 16 vCPUs (AMD EPYC, Intel Xeon).", "rev-vdW-DF2 force constants of an adsorbate by finite differences in our DFT code (80 atoms): 366 s on 16 vCPUs (AMD EPYC)."]}